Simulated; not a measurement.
{"formula": "Pd2MnSi", "space_group": "Cmcm", "property": "magnetocrystalline anisotropy and orbital moments", "method": {"name": "r²SCAN with spin–orbit coupling, in the projected form, by second variation, summed by tetrahedra", "program": "dft", "known_error": "On 20 ferromagnetic metals in our tests, given their measured structures and orders, it had the measured easy direction for 16 and the anisotropy constant within a factor of two for 10, but another order can reverse its sign. r²SCAN has no unique form for spins that can tilt. On 60 random magnets with small cells, in the DFT code but with smearing, older PAW data and coarser k-meshes, the spin–orbit part in its multicollinear form, which we trust less, differed from the projected form's by a median of 21%, and had the other sign for 6. In the projected form, second variation came within 10% of self-consistent runs for 56 of the 58 of those that had both."}, "notes": ["The anisotropy field is 2K/M, the magnetic hardness is √(K/μ₀M²), and the bound on the energy product is for a coercivity as large as that field.", "The anisotropy is for 0 K, and includes the dipolar energy. We haven't tested the orbital moments against measurements.", "The remaining notes are on the crystal's structure and ground state.", "r²SCAN can give a metal moments that are too large, or that the real one lacks, and can choose the wrong order."], "values": {"anisotropy_constant_MJ_per_m3": 0.34, "anisotropy_energy_meV_per_magnetic_atom": 0.13, "easy_axis": "c", "hard_axis": "b", "direction_is_clear_of_the_k_point_error": true, "anisotropy_field_T": 1.0, "magnetic_hardness_parameter": 0.77, "bound_on_the_energy_product_kJ_per_m3": 145, "spin_magnetisation_T": 0.85, "orbital_moments_μB": {"spins along c": {"Pd": 0.005, "Mn": 0.009, "Si": 0.0}, "spins along a": {"Pd": 0.009, "Mn": 0.014, "Si": -0.002}}}, "structure": {"cell": {"a": 3.277, "b": 10.059, "c": 7.106}, "sites": [["Pd", "8f", 0, 0.1355, 0.0469], ["Mn", "4c", 0, 0.4639, 0.25], ["Si", "4c", 0, 0.7446, 0.25]], "relaxed_in": "r²SCAN", "starting_structure": "a calculated one from the Alexandria database"}, "ground_state": {"method": "r²SCAN", "program": "dft", "energy_above_hull_meV_per_atom": 19, "magnetic_order": "ferromagnetic"}, "notes_on_the_results": {"notes": ["Spin–orbit coupling is added to the collinear state by second variation. In r²SCAN the spin moments within atomic spheres are Pd 0.11, Mn 4.12, Si −0.04 μB.", "The easiest direction is c. Spins along a cost 0.125 meV per magnetic atom more, and along b, the hardest, 0.180. The barrier between the first two is K = 0.342 MJ/m³, to within about 0.038 from the k-points and how they are summed.", "In meV per magnetic atom, the energy along a less that along c is made of +0.137 from spin–orbit coupling in second variation with smearing, +0.010 from removing the smearing and −0.021 from the dipolar fields between the atoms (without a sample's shape). Half the change in each element's spin–orbit energy is Pd +0.121, Mn +0.029, Si −0.002. That splits what two elements cause together equally between them, and would add up to the first part if second order were exact.", "Orbital moments are means over a site's atoms, projected on orthogonalised (Löwdin) atomic orbitals, in second variation, and positive where parallel to the atom's spin.", "The dipolar part is summed over the spin density of the run without spin–orbit coupling. It leaves out each atom's field on itself, taking an atom to be all the points that lie nearest to it.", "In its projected form, r²SCAN sees the spin density only along the direction that is being tested, so a tilt of the spins away from that direction has no exchange field.", "The finest k-mesh has 2,592 points. The directions' energies are summed on it by tetrahedra, which have no smearing but converge more slowly with the k-mesh. The density, the spin and orbital moments and the elements' shares have a Gaussian smearing of 0.1 eV. The PAW data and the cutoff, of 528 eV, are the defaults of the DFT code."]}, "run_times": {"this_property": ["r²SCAN single point (8 atoms, 324 k-points, spin-polarised): 18 s on 4 vCPUs (Intel Xeon).", "NumPy and SciPy, dipolar sum over the spin density: 3 s on 4 vCPUs (Intel Xeon).", "r²SCAN single point with force-theorem magnetic anisotropy, continued from the converged state (8 atoms, 324 k-points, 2,592-point k-mesh for the non-self-consistent bands, spin-polarised): 2.6 min on 4 vCPUs (Intel Xeon).", "Together these used 12 vCPU-minutes."]}}